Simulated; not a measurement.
{"formula": "Ba2GaAl", "space_group": "R3m", "property": "one free layer's structure and bands, and the energy to peel it off the crystal", "method": {"name": "r²SCAN+rVV10", "program": "dft", "known_error": "In our tests its exfoliation energies lay within the wide scatter of measurements for three crystals and 35% under the one measurement for a fourth, and of gapless layers only graphene has been compared, whose work function it put 0.3 eV too low."}, "notes": ["The layer's values leave out spin–orbit coupling.", "The layer was relaxed with about 14 Å of vacuum between its images, keeping its symmetry, and wasn't tested for distortions or unstable vibrations. Its cell is converged to about 0.3% by its stress, with any steps made between relaxations in fixed cells.", "The space group and the ground state are the bulk crystal's, as are the sizes of the errors in the later notes, though their warnings about the method hold for the layer too.", "The remaining notes are on the crystal's structure and ground state.", "Another structure of this formula, one from our own calculations in space group P-1, lies 16 meV per atom below the crystal."], "caution": "Some of these results are doubtful; see the notes after them.", "values": {"exfoliation_energy_meV_per_Å2": 41.8, "exfoliation_energy_meV_per_atom": 181, "layer_band_gap_eV": 0.0, "layer_states_at_fermi_level_per_eV_per_atom": 1.33, "layer_work_function_eV": 2.7, "layer_magnetic_order": "none", "layer_thickness_between_outermost_nuclei_Å": 4.72, "layer_strain_when_freed_percent": 0.4, "layer_spacing_in_the_crystal_Å": 9.19, "shortest_contact_between_layers_Å": 5.07}, "structure": {"free_layer": {"layer_group_in_its_standard_setting": "p-6m2", "cell": {"a": 4.493, "b": 4.493, "gamma": 120.0}, "columns": ["element", "x", "y", "height_Å"], "atoms": [["Ba", 0.0, 0.0, -2.36], ["Ba", 0.0, 0.0, 2.36], ["Ga", 0.3333, 0.6667, 0.0], ["Al", 0.6667, 0.3333, 0.0]], "relaxed_in": "r²SCAN+rVV10"}, "bulk_crystal": {"cell": {"a": 4.475, "c": 27.57}, "sites": [["Ba", "3a", 0, 0, 0], ["Ba", "3a", 0, 0, 0.1752], ["Ga", "3a", 0, 0, 0.4209], ["Al", "3a", 0, 0, 0.7543]], "relaxed_in": "r²SCAN+rVV10", "starting_structure": "a calculated one from the Open Quantum Materials Database"}}, "ground_state": {"method": "r²SCAN+rVV10", "program": "dft", "energy_above_hull_meV_per_atom": 23, "magnetic_order": "none"}, "notes_on_the_results": {"notes": ["Those differ slightly, which adds to the error of any difference between the runs, and can by itself fail a check.", "The shortest contact between the crystal's layers is Ba–Ba, which may be partly a chemical bond, unlike those in the van der Waals crystals of our tests."]}, "run_times": {"this_property": ["r²SCAN+rVV10 single point (4 atoms, 1,352 k-points): 40 s on 4 vCPUs (AMD EPYC).", "r²SCAN+rVV10 single point (4 atoms, 1,352 k-points): 33 s on 16 vCPUs (AMD EPYC).", "r²SCAN+rVV10 single point, 2 runs (4 atoms, 169 k-points, cell with vacuum): 21 to 26 s each on 4 vCPUs (AMD EPYC).", "r²SCAN+rVV10 relaxation in a fixed cell, 3 runs (4 atoms, 169 k-points, cell with vacuum): from 45 s (3 steps) to 73 s (4 steps) on 4 vCPUs (AMD EPYC), summing to 2.8 min.", "r²SCAN+rVV10 single point with band energies (4 atoms, 169 k-points, bands at 90 k-points, cell with vacuum): 35 s on 4 vCPUs (AMD EPYC).", "Together these used 28 vCPU-minutes."]}}